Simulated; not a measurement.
{"formula": "Na3P3O9·6H2O", "space_group": "P-1", "property": "Bader charges", "method": {"name": "r²SCAN+rVV10, with Bader's analysis of the density", "program": "our DFT code", "known_error": "In our tests on over 100 crystals, our DFT code's and VASP's mean charges of an element differed by 0.01 e in the median, and by about 0.3 e at most, in perchlorates, where our DFT code's match a calculation with all the electrons."}, "notes": ["Sites are numbered by element in the order of the structure's list, and are given only where an element's atoms differ by 0.05 e or more.", "A Bader charge is not an oxidation state: in a salt it's usually smaller, and in an alloy it also counts how the atoms share the space.", "Our own script averages the atoms' charges, and gives any maximum of the density on a bond between two like atoms of a non-metal or metalloid to those atoms.", "The remaining notes are on the crystal's structure and ground state.", "A real form can lie above another if it is made at high pressure or temperature. DFT can also misrank two forms, as r²SCAN puts rutile above anatase, and hcp Co above bcc.", "The gap in r²SCAN+rVV10 is typically 20 to 30% too narrow, by our tests."], "structure": {"cell": {"a": 7.723, "b": 9.338, "c": 10.631, "alpha": 66.86, "beta": 73.89, "gamma": 88.47}, "sites": [["Na", "2i", 0.1171, 0.4075, 0.4246], ["Na", "2i", 0.1423, 0.5725, 0.0696], ["Na", "2i", 0.1531, 0.7588, 0.699], ["H", "2i", 0.0029, 1.0018, 0.7595], ["H", "2i", 0.0703, 0.0975, 0.514], ["H", "2i", 0.1795, 0.1137, 0.6735], ["H", "2i", 0.1922, 0.7179, 0.2827], ["H", "2i", 0.2029, 0.1514, 0.3631], ["H", "2i", 0.245, 0.909, 0.0695], ["H", "2i", 0.2434, 0.7149, 0.4163], ["H", "2i", 0.37, 0.0823, 0.209], ["H", "2i", 0.3805, 0.7874, 0.0532], ["H", "2i", 0.4187, 0.905, 0.4131], ["H", "2i", 0.5007, 0.7463, 0.4684], ["H", "2i", 0.4921, 0.8177, 0.7668], ["P", "2i", 0.2073, 0.2432, 0.008], ["P", "2i", 0.2379, 0.3883, 0.7064], ["P", "2i", 0.4686, 0.5092, 0.8193], ["O", "2i", 0.0616, 0.3285, 0.0639], ["O", "2i", 0.083, 0.1675, 0.4147], ["O", "2i", 0.0957, 0.4981, 0.7128], ["O", "2i", 0.1208, 0.0139, 0.6908], ["O", "2i", 0.1541, 0.6723, 0.3871], ["O", "2i", 0.1945, 0.2408, 0.8606], ["O", "2i", 0.2282, 0.0797, 0.1018], ["O", "2i", 0.2529, 0.7991, 0.0844], ["O", "2i", 0.2741, 0.3208, 0.5972], ["O", "2i", 0.334, 0.4659, 0.2102], ["O", "2i", 0.3494, 0.6303, 0.8429], ["O", "2i", 0.3891, 0.7966, 0.4842], ["O", "2i", 0.4015, 0.3418, 0.9565], ["O", "2i", 0.4181, 0.0915, 0.2816], ["O", "2i", 0.4284, 0.4647, 0.6971]], "relaxed_in": "r²SCAN+rVV10", "starting_structure": "a calculated one from the Materials Project"}, "values": {"mean_charges_e": {"Na": 0.9, "H": 0.62, "P": 3.85, "O": -1.45}, "charges_of_unlike_sites_e": {"O1": -1.57, "O2": -1.27, "O3": -1.57, "O4": -1.25, "O5": -1.28, "O6": -1.61, "O7": -1.54, "O8": -1.24, "O9": -1.54, "O10": -1.56, "O11": -1.56, "O12": -1.27, "O13": -1.61, "O14": -1.25, "O15": -1.6}, "mean_basin_volumes_Å3": {"Na": 8.2, "H": 2.0, "P": 3.0, "O": 17.9}}, "ground_state": {"method": "r²SCAN+rVV10", "program": "our DFT code", "energy_above_hull_meV_per_atom": 27, "magnetic_order": "none"}, "notes_on_the_results": {"notes": ["The basins leave out 3% of the cell, where the density is under 0.001 electrons per bohr³.", "The remaining notes are on the crystal's structure and ground state.", "Another structure of this formula, one from the Materials Project in space group Pna2_1, lies 24 meV per atom below the crystal."]}, "run_times": {"this_property": ["Our DFT code, r²SCAN+rVV10 single point with Bader charges (66 atoms, 72 k-points): 53 s on 16 vCPUs (AMD EPYC)."]}}